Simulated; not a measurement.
{"formula": "NiRhIrPd", "space_group": "P4mm", "property": "Bader charges", "method": {"name": "r²SCAN, with Bader's analysis of the density", "program": "our DFT code", "known_error": "In our tests on over 100 crystals, our DFT code's and VASP's mean charges of an element differed by 0.01 e in the median, and by about 0.3 e at most, in perchlorates, where our DFT code's match a calculation with all the electrons."}, "notes": ["A Bader charge is not an oxidation state: in a salt it's usually smaller, and in an alloy it also counts how the atoms share the space.", "Our own script averages the atoms' charges, and gives any maximum of the density on a bond between two like atoms of a non-metal or metalloid to those atoms.", "Electrons between the atoms, as in an electride, count as an atom's unless the density has a maximum there.", "The values leave out spin–orbit coupling.", "The remaining notes are on the crystal's structure and ground state.", "r²SCAN can give a metal moments that are too large, or that the real one lacks, and can choose the wrong order."], "caution": "The crystal's structure or ground state is in some doubt; see the notes after the results.", "values": {"mean_charges_e": {"Ni": 0.29, "Rh": 0.07, "Ir": -0.18, "Pd": -0.18}, "mean_basin_volumes_Å3": {"Ni": 10.1, "Rh": 13.6, "Ir": 15.0, "Pd": 14.8}}, "structure": {"cell": {"a": 2.701, "c": 7.352}, "sites": [["Ni", "1a", 0, 0, 0], ["Rh", "1a", 0, 0, 0.4823], ["Ir", "1b", 0.5, 0.5, 0.2307], ["Pd", "1b", 0.5, 0.5, 0.7556]], "relaxed_in": "r²SCAN", "starting_structure": "a calculated one from the Alexandria database"}, "ground_state": {"method": "r²SCAN", "program": "our DFT code", "energy_above_hull_meV_per_atom": 51, "magnetic_order": "antiferromagnetic", "kind_of_order_is_decided_in_this_method": false}, "notes_on_the_results": {"notes": ["The remaining notes are on the crystal's structure and ground state.", "The magnetic order is undecided, since the lowest states are too close to rank with confidence."]}, "run_times": {"this_property": ["Our DFT code, r²SCAN single point with Bader charges (8 atoms, 2,312 k-points, spin-polarised): 52 s on 16 vCPUs (AMD EPYC)."]}}